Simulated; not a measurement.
{"formula": "KIrF6", "space_group": "R-3", "property": "electric field gradients and quadrupole couplings", "method": {"name": "r²SCAN", "program": "dft", "known_error": "These runs use the DFT code's usual PAW data, as the ground state did."}, "notes": ["The gradients are for atoms at rest. Vzz is the tensor's principal value of largest size. A coupling is the size of eQVzz/h, for the isotope's tabulated quadrupole moment Q (Stone, IAEA, INDC(NDS)-0833, 2021).", "Spin–orbit coupling is left out, which can move the gradients at and beside Ir. In our tests it moved some heavy elements' by next to nothing, and Bi's in Bi₂Se₃ by over half.", "The gradient at Ir depends on how its open d shell is filled, which spin–orbit coupling, left out here, can change. In our tests on four salts of Fe with nearly degenerate d orbitals, the splittings were mostly 1.6 to 3 times too large.", "The remaining notes are on the crystal's structure and ground state.", "The magnetic orders were compared without spin–orbit coupling, which is strong on Ir, and can change which is lowest.", "r²SCAN can choose the wrong magnetic order, or give one to a crystal that really has none."], "caution": "The crystal's structure or ground state is in some doubt; see the notes after the results.", "structure": {"cell": {"a": 7.437, "c": 7.307}, "sites": [["K", "3a", 0, 0, 0], ["Ir", "3b", 0, 0, 0.5], ["F", "18f", 0.0632, 0.2295, 0.6524]], "relaxed_in": "r²SCAN", "starting_structure": "a calculated one from the Materials Cloud three-dimensional crystals database, as copied in the data set Massive Atomic Diversity"}, "values": {"sites": {"K": {"Vzz_1e21_V_per_m2": 1.06, "asymmetry": 0.57, "isotope": "39K", "quadrupole_coupling_size_MHz": 1.54, "highest_NQR_line_MHz": 0.813}, "Ir": {"Vzz_1e21_V_per_m2": 46.4, "asymmetry": 0.21, "Vzz_axis": "at right angles to c", "isotope": "191Ir", "quadrupole_coupling_size_MHz": 916, "highest_NQR_line_MHz": 461}, "F": {"Vzz_1e21_V_per_m2": 18.0, "asymmetry": 0.4}}}, "ground_state": {"method": "r²SCAN", "program": "dft", "energy_above_hull_meV_per_atom": 0, "magnetic_order": "antiferromagnetic"}, "notes_on_the_results": {"notes": ["By Löwdin's projections in the DFT code, Ir's d orbitals hold 6.39 electrons, and dxy + dx²−y² − (dxz + dyz)/2 − dz² is +0.57, with z along the axis of Vzz. These counts move charge from anions to cations, so they compare only between sites with like neighbours, and to about 0.03 electron. A positive imbalance makes Vzz more positive, but uneven p orbitals, which aren't counted, often outweigh it.", "The gradient at Ir is less sure than the known error says.", "The gradients are those of the magnetic state, whose order, uneven filling of the orbitals or slight distortion can give a site a gradient or an asymmetry that the structure's symmetry forbids. Where it makes a site's atoms differ, the largest is given. Vzz runs from +16.4 to +18.0 at F. An NQR line leaves out the hyperfine field of that order, which would split it.", "The remaining notes are on the crystal's structure and ground state.", "In its magnetic order, a distortion strains the crystal by up to 1.6% and shifts atoms by up to 0.04 Å, which is averaged out in the structure that is given.", "Without a U, the gap in r²SCAN of a compound with moments on an open d shell can be several times too narrow.", "By the formula's charges, its Ir has four 5d electrons, and in an octahedron spin–orbit coupling usually leaves such an ion with no moment (J = 0). So the real crystal may well have no moments on Ir, and no order of them. In our tests K₂OsBr₆ and Ba₂YIrO₆ kept their moments even with the coupling, though both are really non-magnetic (Warzanowski et al., doi:10.1103/PhysRevB.108.125120, 2023; and Hammerath et al., arXiv:1707.06027, 2017)."]}, "run_times": {"this_property": ["r²SCAN single point with electric field gradients (16 atoms, 160 k-points, spin-polarised): 1.9 min on 4 vCPUs (Intel Xeon).", "r²SCAN single point (16 atoms, 160 k-points, spin-polarised): 22 s on 16 vCPUs (AMD EPYC).", "Together these used 13 vCPU-minutes."]}}